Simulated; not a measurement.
{"formula": "Ba2CaSb2", "space_group": "P2_1/c", "property": "effective masses", "method": {"name": "r²SCAN+rVV10 without spin–orbit coupling or phonons, as the bare bands' conductivity masses, averaged over each edge's carriers at 300 K", "program": "The DFT code and BoltzTraP2 26.3.1", "known_error": "In our tests against HSE06 with spin–orbit coupling, r²SCAN's mean masses were 8% off for the electrons of 12 semiconductors and 13% off for the holes of nine, which were mostly too light."}, "notes": ["A carrier's mass is the harmonic mean over directions.", "The distance to the next band is the least at one k-point, among the states within 0.1 eV of the edge.", "Spin–orbit coupling on its heavy atoms can change the masses markedly.", "Coordinates of k are in the reciprocal axes of the conventional cell.", "The remaining notes are on the crystal's structure and ground state.", "The gap in r²SCAN+rVV10 is typically 20 to 30% too narrow, by our tests."], "caution": "Some of these results are doubtful; see the notes after them.", "structure": {"cell": {"a": 10.705, "b": 8.904, "c": 8.727, "beta": 96.34}, "sites": [["Ba", "4e", 0.0776, 0.2302, 0.0259], ["Ba", "4e", 0.3302, 0.6836, 0.9704], ["Ca", "4e", 0.3755, 0.0986, 0.8452], ["Sb", "4e", 0.128, 0.5638, 0.2428], ["Sb", "4e", 0.3932, 0.0912, 0.205]], "relaxed_in": "r²SCAN+rVV10", "starting_structure": "a calculated one from the Alexandria database"}, "values": {"electron_mass_mₑ": 1.0, "electron_masses_by_direction_mₑ": {"at 6° from [10−1]": 0.68, "along b": 1.0, "at 6° from [101]": 2.0}, "electron_density_of_states_mass_mₑ": 1.7, "effective_density_of_conduction_states_at_300_K_per_cm3": 5.7e+19, "conduction_bottom_at": "near k = (0, 0.39, 0)", "distance_to_the_next_conduction_band_eV": 0.0, "hole_mass_mₑ": 2.7, "hole_masses_by_direction_mₑ": {"at 23° from [101]": 1.5, "along b": 4.0, "at 12° from [10−1]": 4.5}, "hole_density_of_states_mass_mₑ": 5.7, "effective_density_of_valence_states_at_300_K_per_cm3": 3.4e+20, "valence_top_at": "near k = (0.2, 0, 0.04)", "distance_to_the_next_valence_band_eV": 0.0}, "ground_state": {"method": "r²SCAN+rVV10", "program": "dft", "energy_above_hull_meV_per_atom": 14, "magnetic_order": "none"}, "notes_on_the_results": {"notes": ["HSE06 puts the valence top near k = (0.1, 0.36, 0.06), so the holes' masses may differ from these.", "With spin–orbit coupling the valence top is at Γ, so the holes' masses may differ from these."]}, "run_times": {"this_property": ["r²SCAN+rVV10 single point with band energies, 6 runs (20 atoms, 12 k-points): from 20 s (bands at 26 k-points) to 94 s (bands at 320 k-points) on 16 vCPUs (AMD EPYC), summing to 6.5 min.", "r²SCAN+rVV10 single point with band energies (20 atoms, 12 k-points, bands at 1 k-point): 17 s on 4 vCPUs (AMD EPYC).", "BoltzTraP2, band interpolation and Boltzmann transport (20 atoms, 13 bands, 688 irreducible k-points): 13 s on 4 vCPUs (Intel Xeon).", "Together these used 1.8 vCPU-hours."]}}